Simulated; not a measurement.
{"formula": "C16H11N2OP", "space_group": "P-1", "property": "orbital make-up of the electronic states", "method": {"name": "r²SCAN+rVV10, with Löwdin's projections of the states", "program": "our DFT code", "known_error": "In our tests on 61 crystals, our DFT code and VASP agreed within 0.05 eV on a centre and 1 point on a share nine times in ten, but another choice of orbitals often changes a share by 10 to 60% of itself, and typically moves a centre by 0.1 eV, or by 0.3 for an early metal's d and 0.7 for a metal's p."}, "notes": ["Our DFT code projects the states on free atoms' orbitals, made orthogonal by Löwdin's method, and our own script averages over energy, so counts and shares are approximate.", "A shell's centre is the mean energy of the middle 80% of its filled states, over all its element's atoms, and its marks are the means around their 10% and 90% points. Its count includes its share of the bonds, so a formally empty shell has one too.", "What a shell has below the lowest energy that is counted, as in the 2s bands of N, O and F, is left out, so its count can be short.", "Energies are from the valence-band top, and states are counted down to −12 eV. A shell may have gaps between its marks, so its centre is a mean and needn't be a level. Weight in a distant band can pull a mark far out, and the centre too.", "The shares of the highest filled and the lowest empty state are means over any states that are degenerate with them. Those within 0.3 eV can differ, since a flatter band nearby can outweigh that state.", "The rest of the states lies in shells that aren't named, such as most elements' outer s, or in no orbital, as between the atoms.", "The remaining notes are on the crystal's structure and ground state.", "In a crystal of molecules, the gap in r²SCAN+rVV10 was typically 35 to 45% narrower than by G₀W₀ in our tests."], "values": {"filled_shells": {"C 2p": {"electrons_per_atom": 2.9, "centre_eV": -4.41, "lower_mark_eV": -9.4, "upper_mark_eV": -0.6}, "H 1s": {"electrons_per_atom": 0.7, "centre_eV": -5.4, "lower_mark_eV": -9.5, "upper_mark_eV": -2.4}, "P 3p": {"electrons_per_atom": 1.9, "centre_eV": -5.05, "lower_mark_eV": -9.5, "upper_mark_eV": -2.7}, "O 2p": {"electrons_per_atom": 4.9, "centre_eV": -2.07, "lower_mark_eV": -4.7, "upper_mark_eV": -0.5}, "N 2p": {"electrons_per_atom": 3.6, "centre_eV": -3.06, "lower_mark_eV": -9.1, "upper_mark_eV": -0.1}}, "shares_within_0.3_eV_of_the_valence_band_top_percent": {"C 2p": 41, "N 2p": 39, "O 2p": 7, "H 1s": 2, "the rest": 11}, "shares_within_0.3_eV_of_the_conduction_band_bottom_percent": {"C 2p": 72, "N 2p": 19, "P 3p": 3, "O 2p": 2, "the rest": 5}, "shares_of_the_highest_filled_state_percent": {"N 2p": 48, "C 2p": 31, "O 2p": 7, "H 1s": 2, "P 3p": 1, "the rest": 12}, "shares_of_the_lowest_empty_state_percent": {"C 2p": 69, "N 2p": 23, "P 3p": 2, "O 2p": 1, "the rest": 4}}, "structure": {"cell": {"a": 7.412, "b": 9.492, "c": 9.884, "alpha": 88.56, "beta": 72.66, "gamma": 68.55}, "sites": [["C", "2i", 0.0021, 0.2005, 0.0414], ["C", "2i", 0.0861, 0.6764, 0.0286], ["C", "2i", 0.1302, 0.1402, 0.5274], ["C", "2i", 0.1449, 0.2775, 0.4848], ["C", "2i", 0.1856, 0.6716, 0.7374], ["C", "2i", 0.2295, 0.5448, 0.9459], ["C", "2i", 0.2231, 0.0655, 0.6258], ["C", "2i", 0.2526, 0.3408, 0.5398], ["C", "2i", 0.2791, 0.542, 0.7972], ["C", "2i", 0.3374, 0.3727, 0.1341], ["C", "2i", 0.3292, 0.1292, 0.6834], ["C", "2i", 0.3451, 0.4029, 0.995], ["C", "2i", 0.3439, 0.267, 0.6407], ["C", "2i", 0.3978, 0.848, 0.0835], ["C", "2i", 0.4659, 0.2303, 0.1551], ["C", "2i", 0.4807, 0.2901, 0.8838], ["H", "2i", 0.0436, 0.6856, 0.1438], ["H", "2i", 0.0435, 0.0939, 0.4838], ["H", "2i", 0.0707, 0.3353, 0.4088], ["H", "2i", 0.117, 0.0956, 0.9809], ["H", "2i", 0.2256, 0.6751, 0.6225], ["H", "2i", 0.208, 0.9601, 0.6613], ["H", "2i", 0.24, 0.4569, 0.2237], ["H", "2i", 0.2664, 0.4466, 0.5037], ["H", "2i", 0.2884, 0.9381, 0.1658], ["H", "2i", 0.3951, 0.073, 0.7639], ["H", "2i", 0.4658, 0.2024, 0.2623], ["P", "2i", 0.471, 0.3598, 0.7133], ["O", "2i", 0.336, 0.6381, 0.3883], ["N", "2i", 0.0454, 0.7987, 0.8168], ["N", "2i", 0.4057, 0.8779, 0.9493]], "relaxed_in": "r²SCAN+rVV10", "starting_structure": "a measured one from the Crystallography Open Database"}, "ground_state": {"method": "r²SCAN+rVV10", "program": "our DFT code", "energy_above_hull_meV_per_atom": 241, "magnetic_order": "none"}, "notes_on_the_results": {"notes": ["The remaining notes are on the crystal's structure and ground state.", "Its volume ends 6% smaller than in the measured structure from which it began. The calculation leaves out thermal and zero-point expansion."]}, "run_times": {"this_property": ["Our DFT code, r²SCAN+rVV10 single point with density of states (62 atoms, 36 k-points, 378-point k-mesh for the density of states): 8.2 min on 16 vCPUs (Intel Xeon)."]}}